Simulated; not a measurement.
{"formula": "HfFe4Sn", "space_group": "F-43m", "property": "magnetocrystalline anisotropy and orbital moments", "method": {"name": "r²SCAN with spin–orbit coupling, by second variation with a local stand-in for r²SCAN's exchange–correlation kernel in the spins' response", "program": "dft", "known_error": "We haven't tested its orbital moments against measurements."}, "notes": ["Orbital moments are means over a site's atoms, within atomic spheres, in second variation, and positive where parallel to the atom's spin.", "The finest k-mesh has 432 points, with 60 empty bands and a smearing of 0.1 eV.", "The remaining notes are on the crystal's structure and ground state.", "r²SCAN puts the magnetic metals Cr, Fe and Co too low in energy beside many of their compounds, so one that has been made can seem unstable, most of all where that element is among its competing phases. r²SCAN puts grey tin, the reference for Sn, about 0.1 eV per atom too far below white tin, the metal (against the real difference in Mehl et al., arXiv:2010.07168). So a metal's formation energy can be about 0.1 eV too high for each Sn atom, as our fit to measured intermetallics also finds, with a wide scatter. That changes its energy above the hull only where elemental Sn is a competing phase.", "r²SCAN can give a metal moments that are too large, or that the real one lacks, and can choose the wrong order."], "values": {"anisotropy_constant_MJ_per_m3": null, "spin_magnetisation_T": 1.26, "orbital_moments_μB": {"spins along a": {"Hf": -0.039, "Fe": 0.052, "Sn": 0.004}}}, "structure": {"cell": {"a": 7.066}, "sites": [["Hf", "4a", 0, 0, 0], ["Fe", "16e", 0.6266, 0.6266, 0.6266], ["Sn", "4c", 0.25, 0.25, 0.25]], "relaxed_in": "r²SCAN", "starting_structure": "a calculated one from the Open Quantum Materials Database"}, "ground_state": {"method": "r²SCAN", "program": "dft", "energy_above_hull_meV_per_atom": 14, "magnetic_order": "ferrimagnetic"}, "notes_on_the_results": {"notes": ["Spin–orbit coupling is added to the collinear state by second variation. In r²SCAN the spin moments within atomic spheres are Hf −0.55, Fe 2.71 μB.", "The crystal and its order are cubic, so to second order in the coupling no direction is favoured. The fourth-order constant that is left isn't calculated. In a metal it is usually some hundredths of a MJ/m³, but can be much more where an atom has a large orbital moment."]}, "run_times": {"this_property": ["r²SCAN single point with force-theorem magnetic anisotropy (6 atoms, 432 k-points, spin-polarised): 53 s on 4 vCPUs (AMD EPYC)."]}}